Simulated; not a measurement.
{"property": "adsorption energy", "adsorbate": "SiMe3(OMe)", "adsorbate_name": "methoxytrimethylsilane", "adsorbate_formula": "C4H12OSi", "surface": "Ru(0001), with a full layer of H in fcc hollows", "series": ["Adsorption of trimethylsilyl compounds, Me3SiX, on Ru(0001), with a full layer of H in fcc hollows, changing the group X", "Adsorption of SiMe3(OMe) on Ru(0001), changing how the surface is ended"], "definition": "The energy of the slab with one adsorbate, less those of the relaxed clean slab and the free adsorbate, so that a negative one means binding. It has no zero-point, thermal or spin–orbit term.", "method": "Plane-wave PAW DFT, with a dipole correction and Gaussian smearing of 0.2 eV, extrapolated to none. r²SCAN+rVV10 relaxed the slabs at a cutoff of 570 eV with a shifted 2×2 mesh, and their energies are single points with a shifted 3×3 mesh. rev-vdW-DF2 and vdW-DF2 each relaxed the lowest structure and its references again, with no search of its own (so a looser form may be lower in it) and with the slab scaled to its own lattice, at 510 eV (570 for vdW-DF2). The free adsorbate is in a box, at Γ with 0.01 eV of smearing, relaxed from a conformer that the learned potential OrbMol chose. The DFT code's cutoffs are the middle of a smooth edge, and its single points have its search for lower electronic states. The slab's runs have no spin.", "slab": "The slab was cut from the bulk crystal, with 4 atomic layers. The lowest 2 are held at the bulk's places. Its cell has 64 Ru and 16 H, and one adsorbate on one side, which is 0.99 per nm².", "search": "The learned potential PET-MAD with D3 and another learned potential proposed poses from 240 starts and 48 further moves. DFT took a few steps in 10 trials, and went on to relax 4. The search was for the whole molecule, and didn't look for its reactions, whose products may lie much lower. Starts were put in contact, so a barrier may lie between the gas and a structure here.", "known_errors": "This sort of face wasn't checked against measurements. On others r²SCAN+rVV10 mostly bound small adsorbates too strongly, with mean errors of 23% for atoms, radicals and CO on bare metals, 31% for other molecules there and 41% on bare conducting compounds. Against the RPA on its own structures, on Cu, Ru, Mo and TiN, r²SCAN+rVV10 bound molecules more strongly by 0.42 eV on average (44%, in 38 cases), and atoms and radicals by 0.45 eV (12%, in 17). rev-vdW-DF2 did so by 21% and 13%. In 70 random cases, two searches that were at least as thorough as this one differed by over 0.05 eV in five (by up to 1.2 eV, or about 50%), and in a sixth only one of them found a minimum with the molecule whole. So a lower structure is missed in a few per cent or more. In 25 cases, 1.3 to 2 times the area moved the energy by 0.02 eV on average (1%), and 0.19 at most. On ten metallic faces two more held layers moved CO's and O's energies by 0.06 eV on average (2%), and by 0.13 at most.", "adsorption_energy_eV": {"r²SCAN+rVV10": -0.53, "rev-vdW-DF2": -0.44, "vdW-DF2": -0.44}, "agreement": "The 3 functionals agree on the sign. They span 0.09 eV, or 17% of r²SCAN+rVV10's value.", "log10_of_the_desorption_rate_per_s": {"about": "Only an estimate, which takes the binding energy for the barrier. Its prefactor of 1e16 per second is assumed, and could be off by two or three powers of ten. Each 0.1 eV of error in the energy is about another, and r²SCAN+rVV10 mostly binds too strongly, so the true rate is probably higher, and may lie outside the range. A reaction may come first.", "150 °C": {"r²SCAN+rVV10": 10, "range_over_the_functionals": [10, 11]}, "300 °C": {"r²SCAN+rVV10": 11, "range_over_the_functionals": [11, 12]}}, "in_r²SCAN+rVV10": {"geometry": {"about": "A bond here is a distance within 0.4 Å of the sum of two covalent radii, or 0.3 Å with H.", "binding": "No atom of it is within bonding distance of the surface, and it has no ordinary hydrogen bond.", "pair_that_comes_nearest_to_a_bond_ang": {"adsorbate H to surface Ru": 3.0}, "height_of_its_lowest_O_over_the_outermost_Ru_ang": 3.52, "largest_move_in_the_slab_but_for_H_ang": {"Ru": 0.0}, "shortest_distance_to_its_periodic_images_ang": 5.5}, "parts_of_the_energy_eV": {"straining_the_slab": 0.0, "straining_the_adsorbate": 0.01, "between_its_periodic_images_without_the_slab": 0.0, "joining_the_two_in_those_shapes": -0.54}, "rVV10's_term_within_the_whole_eV": -0.42, "bader_charges_e": {"net_on_the_adsorbate's_atoms": -0.02}, "dipole_of_the_free_adsorbate_debye": 0.98, "work_function_clean_and_covered_eV": [5.08, 4.67], "d_band_centre_of_the_clean_site_from_the_fermi_level_eV": {"Ru": -1.82}, "structure": {"about": "In Å, from the slab's nearest atom, with z along the outward normal.", "cell_ang": [[10.788, 0.0, 0.0], [-5.394, 9.343, 0.0], [0.0, 0.0, 28.0]], "adsorbate": ["Si 3.06 1.38 3.44", "C 1.62 0.30 2.96", "H 0.79 0.43 3.66", "H 1.91 -0.75 2.95", "H 1.26 0.56 1.96", "C 3.50 1.12 5.24", "H 4.30 1.78 5.57", "H 2.63 1.34 5.88", "H 3.80 0.09 5.43", "C 2.68 3.18 3.15", "H 1.87 3.53 3.80", "H 2.37 3.36 2.11", "H 3.54 3.82 3.34", "C 5.62 1.43 2.68", "O 4.33 0.90 2.49", "H 5.68 2.48 2.35", "H 6.33 0.85 2.08", "H 5.94 1.37 3.73"], "nearest_atoms_of_the_slab": ["H 0.00 0.00 0.00", "H 5.41 -0.01 0.00", "H 2.70 -0.01 0.00", "H 2.71 4.68 0.00", "H 1.36 2.34 0.01", "H 6.75 2.35 0.00", "H 4.06 2.36 0.01", "H 8.11 0.00 0.01", "Ru 1.36 0.78 -1.03", "Ru 6.75 0.78 -1.03", "Ru 2.71 3.12 -1.03", "H 5.40 4.67 0.01", "H 1.36 -2.33 0.01", "H 0.01 4.67 0.01", "Ru 5.40 3.12 -1.03", "Ru 4.05 0.79 -1.02", "H -1.34 2.34 0.01", "H 6.75 -2.33 0.01", "Ru 0.01 -1.55 -1.03"]}}, "as_the_other_functionals_relaxed_it": {"rev-vdW-DF2": {"lattice_longer_by_percent": 0.5, "distance_from_its_H_to_Ru_ang": 3.09}, "vdW-DF2": {"lattice_longer_by_percent": 3.6, "distance_from_its_H_to_Ru_ang": 3.16}}, "orbital_levels_from_the_vacuum_eV": {"about": "An empty level within 1.2 eV of the vacuum is left out.", "r²SCAN+rVV10": {"free_adsorbate": {"highest_filled": -6.44}}}, "runs_below": "They are those on the slab with its adsorbate, and any that ran out of memory. The references' had like inputs, and are left out with their warnings. The first steps were stopped after six on purpose, which the DFT code can call a failure.", "run_times": ["relaxations with a learned potential, and not DFT (98 atoms): 36 s on one shared H100.", "search for poses with the learned potential PET-MAD-S 1.6.0 and D3 (98 atoms): 848 s on 16 vCPUs (Intel Xeon).", "r²SCAN+rVV10 first steps from several poses in the DFT code, 3 runs (98 atoms): 710 to 1,346 s each on 8 vCPUs (AMD EPYC, Intel Xeon).", "r²SCAN+rVV10 relaxation, 3 runs (98 atoms): 76 to 130 s each on 8 vCPUs (AMD EPYC, Intel Xeon).", "r²SCAN+rVV10 single point, 4 runs (98 atoms): 337 to 602 s each on 8 vCPUs (AMD EPYC).", "rev-vdW-DF2 relaxation (98 atoms): 441 s on 8 vCPUs (AMD EPYC).", "rev-vdW-DF2 single point (98 atoms): 91 s on 8 vCPUs (AMD EPYC).", "vdW-DF2 relaxation (98 atoms): 257 s on 8 vCPUs (Intel Xeon).", "vdW-DF2 single point (98 atoms): 152 s on 8 vCPUs (Intel Xeon)."]}